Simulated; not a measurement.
{"formula": "Ag3SbS3", "space_group": "P2_1/c", "property": "band gap", "method": {"name": "HSE06, without phonons or spin–orbit coupling, but for the values that name the coupling", "program": "dft", "known_error": "In our tests on 80 compounds of Cu or Ag, HSE06 missed the measured gap by 0.35 eV on average, and was usually too narrow."}, "notes": ["HSE06's band edges were sought on its k-mesh, at points where the ground state's bands lie at or near their edges, and where its own levels pointed to a narrower gap. So a place that symmetry doesn't fix is usually taken from those bands, and is only rough.", "The change that spin–orbit coupling makes to the gap is from HSE06 made self-consistent with it.", "Coordinates of k are in the reciprocal axes of the conventional cell."], "values": {"band_gap_eV": 2.29, "gap_type": "indirect", "valence_top_at": "near k = (0.3, 0, 0.27)", "conduction_bottom_at": "Γ", "least_direct_gap_eV": 2.34, "least_direct_gap_at": "near k = (0.36, 0, 0.29)", "band_gap_with_spin_orbit_eV": 2.28, "least_direct_gap_with_spin_orbit_eV": 2.32}, "measured": ["Measured on Ag3SbS3 (pyrargyrite, R3c): band gap 1.84 eV (powder, diffuse reflectance spectroscopy).", "Measured on Ag3SbS3 (R3c): band gap 1.91 eV (single crystal, 300 K, optical absorption edge)."], "structure": {"cell": {"a": 6.91, "b": 16.024, "c": 6.275, "beta": 116.4}, "sites": [["Ag", "4e", 0.0161, 0.2428, 0.3038], ["Ag", "4e", 0.0959, 0.5999, 0.5344], ["Ag", "4e", 0.424, 0.1888, 0.202], ["Sb", "4e", 0.3018, 0.0527, 0.6727], ["S", "4e", 0.0367, 0.6359, 0.9487], ["S", "4e", 0.2752, 0.0556, 0.2651], ["S", "4e", 0.4517, 0.6689, 0.6355]], "relaxed_in": "r²SCAN", "starting_structure": "a measured one from the Crystallography Open Database"}, "ground_state": {"method": "r²SCAN", "program": "dft", "energy_above_hull_meV_per_atom": 0, "band_gap_eV": 1.73, "band_gap_with_spin_orbit_eV": 1.72, "magnetic_order": "none"}, "run_times": {"this_property": ["HSE06 single point with band energies (28 atoms, 20 k-points, bands at 11 k-points): 94 s on 32 vCPUs (AMD EPYC).", "HSE06 single point with band energies (28 atoms, 9 k-points, bands at 2 k-points): 36 s on 16 vCPUs (AMD EPYC).", "HSE06+SOC single point with band energies (28 atoms, 9 k-points, bands at 2 k-points): 18 min on 8 vCPUs (AMD EPYC).", "Together these used 3.4 vCPU-hours."]}}